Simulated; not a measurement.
{"formula": "Bi2O3", "space_group": "P2_1/c", "property": "relaxed structure and ground state", "method": {"name": "vdW-DF3-opt2", "program": "VASP 6.6.1", "in_general": "The crystal is relaxed with density functional theory in VASP, a plane-wave PAW code, using vdW-DF3-opt2, a nonlocal van der Waals functional, with spin. DFT starts from a learned potential's guess (PET-MAD or PET-OMat) where that lies near the starting structure, and from the starting structure too where the guess goes far. A few collinear magnetic orders are tried wherever a moment survives, and the relaxation keeps the starting symmetry unless such an order lowers it. All this is at 0 K, for perfectly ordered crystals, without zero-point energy, spin–orbit coupling or a Hubbard U. VASP gives the energies, forces and stresses, and our own optimiser moves the atoms and the cell, with the stress corrected for the finite cutoff.", "caveats": ["Spin–orbit coupling, which is left out, may narrow this gap. In our tests on 266 insulators with bismuth, pooled over methods from PBE and r²SCAN to hybrids and G₀W₀, it took 0.45 eV off the gap in the median, and up to 1.7."]}, "structure": {"cell": {"a": 5.902, "b": 8.112, "c": 7.461, "beta": 112.39}, "sites": [["Bi", "4e", 0.0226, 0.188, 0.3669], ["Bi", "4e", 0.4608, 0.544, 0.7244], ["O", "4e", 0.229, 0.5333, 0.9858], ["O", "4e", 0.2642, 0.5514, 0.3762], ["O", "4e", 0.2772, 0.2043, 0.2068]], "relaxed_in": "vdW-DF3-opt2", "starting_structure": "a measured one from the Crystallography Open Database", "before_relaxation": {"space_group": "P2_1/c", "cell": {"a": 5.844, "b": 8.157, "c": 7.503, "beta": 112.97}, "sites": [["Bi", "4e", 0.0227, 0.1837, 0.3615], ["Bi", "4e", 0.4599, 0.5426, 0.7238], ["O", "4e", 0.232, 0.5283, 0.9894], ["O", "4e", 0.2649, 0.5477, 0.3728], ["O", "4e", 0.2771, 0.1957, 0.2074]]}}, "values": {"volume_Å3_per_atom": 16.52, "density_g_per_cm3": 9.37, "formation_energy_eV_per_atom": -1.35, "band_gap_eV": 2.17, "least_direct_gap_eV": 2.42, "magnetic_order": "none"}, "measured": ["Measured at an unlisted temperature: a = 5.844 Å, b = 8.157 Å, c = 7.503 Å and β = 112.97° (Ivanov et al., Powder Diffraction 16, 227, 2001; COD 1526458). The relaxed volume is 0.3% larger. In the measured cell, the relaxed fractional coordinates put every atom within 0.07 Å of its measured place."], "notes_on_the_results": {"notes": ["Relaxed Bi₂O₃: space group P2_1/c, 20 atoms in the primitive cell, 16.52 Å³ per atom, 9.37 g/cm³", "Neighbours: Bi1 has 5 O at 2.16 to 2.56 Å. Bi2 has 6 O at 2.17 to 2.78 Å. O1 has 4 Bi at 2.16 to 2.78 Å. O2 has 3 Bi (1 at 2.17, 1 at 2.25 and 1 at 2.41 Å). O3 has 4 Bi at 2.25 to 2.56 Å. The shortest Bi–Bi distance is 3.44 Å.", "Formation energy: −1.350 eV per atom, from rhombohedral Bi (space group R-3m) and O₂ molecules.", "Magnetism: no moments survive from a start with parallel spins.", "Band gap (vdW-DF3-opt2): 2.17 eV, indirect, from a point near k = (0.15, 0, −0.51) to Γ. The least direct gap is 2.42 eV, at a point near k = (0.29, 0, 0.29). Spin–orbit coupling, which is left out, may narrow this gap. In our tests on 266 insulators with bismuth, pooled over methods from PBE and r²SCAN to hybrids and G₀W₀, it took 0.45 eV off the gap in the median, and up to 1.7. Here k is in the reciprocal axes of the conventional cell."]}, "run_times": {"this_calculation": ["VASP, vdW-DF3-opt2 single point, 2 runs (20 atoms): 2.0 min (20 k-points, spin-polarised, light settings) and 2.6 min (72 k-points) on 32 vCPUs (Intel Xeon).", "The learned potential PET-OMat, finite-difference Hessian to precondition DFT's relaxation (20 atoms): 10 s on 4 vCPUs (Intel Xeon).", "VASP, vdW-DF3-opt2 relaxation (20 atoms, 20 k-points, 4 steps): 4.1 min on 32 vCPUs (AMD EPYC).", "VASP, vdW-DF3-opt2 single point with band energies (20 atoms, 36 k-points, bands at 115 k-points): 5.3 min on 32 vCPUs (Intel Xeon).", "Together these used 7.5 vCPU-hours."]}}